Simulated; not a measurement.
{"material": "amorphous SiO₂/largely crystalline HfO₂ with an oxide layer of 75% Dy and 25% Sm", "family": "dipole layers between amorphous silica and largely crystalline hafnia", "design": {"dopant": "Dy", "codopant": "Sm", "share": 25}, "added_cations_1e14_per_cm2": {"Dy": 5.44, "Sm": 1.81}, "method": "Learned potentials made this structure. NEP89 quenched the two films, and PET-MAD relaxed them, and then, with every mass set to 25 u, melted the middle of the stack at 5000 K, held it at 3200 K for 4.5 ps, cooled it to 1400 K in 9 ps and then to 100 K, and relaxed it. r²SCAN in our DFT code at 500 eV (PAW, Γ point, dipole correction) then relaxed it for up to 12 steps, towards 0.12 eV/Å. Atoms tagged 0 stayed where the potentials put them, and those tagged 2 moved as one body. The undoped stacks' and crystalline oxides' values were calculated beforehand in our DFT code, with the same PAW files. A threshold shift is the vacuum step of a blank, which is the same stack with a layer of HfO₂, less this stack's. The learned potential is poor for open 4f shells, so it melted Y in place of Dy, and only the DFT relaxation tells the two apart. There Dy is trivalent, with its 4f electrons held in the core, so their levels are left out of the gap. The learned potential is poor for open 4f shells, so it melted Y in place of Sm, and only the DFT relaxation tells the two apart. There Sm is trivalent, with its 4f electrons held in the core, so their levels are left out of the gap.", "check_against_measurements": "This method missed its check: for six elements, differences between mean shifts were 0.32 V off, where 0.25 was allowed and predicting no change gives 0.44. That supports a large change's direction, and not its size. The other quantities are unchecked. Measured with Dy alone, in other stacks: about −0.25 V from a 1 nm cap, of which an unknown share reached the interface (Van Elshocht et al., Journal of Vacuum Science and Technology B 27, 209, 2009). No measured shift was compared for Sm.", "limits": "There is no silicon channel, gate metal or fixed charge, and the layer was put at the interface by hand. The potentials have no explicit long-range electrostatics. PET-MAD's energies favour large dipoles more than r²SCAN's do, so it probably exaggerates differences between layers. The slab's free faces can set its gap. The melt's height is fixed by an assumed volume for each oxide, which the added thickness mostly repeats.", "note": "This is one small glass. Its step scatters from glass to glass by 0.6 to 1.2 V, depending on the layer, so only the mean of many is a prediction. A state's shares are as our DFT code divides it among the atoms, and another division would give other shares.", "caution": "Some of these results are doubtful; see the notes after them.", "zero_of_the_shifts": "The blank only adds HfO₂ to HfO₂, which should shift nothing, yet its vacuum step lies 0.26 ± 0.05 V from that of the stack with no layer, for an unknown cause. So the zero of these shifts is unsure by about that much, and those from the blank were mostly more negative than the measured ones.", "threshold_shift_of_all_cells_V": {"mean": -0.396, "standard_error": 0.062, "cells": 128, "mean_from_the_stack_with_no_layer": -0.131}, "r2SCAN": {"vacuum_step_hafnia_less_silica_eV": -2.031, "slab_gap_eV": 3.805, "highest_filled_state_shares": {"Si": 0.03, "O": 0.95, "Hf": 0.0, "Sm": 0.0, "Dy": 0.02}, "lowest_empty_state_shares": {"Si": 0.0, "O": 0.39, "Hf": 0.61, "Sm": 0.0, "Dy": 0.0}, "threshold_shift_V": 0.19, "largest_force_left_eV_per_angstrom": 0.098, "dopants": {"Dy": {"effective_coordination_number": 5.12, "oxygen_bond_angstrom": 2.245, "share_of_its_oxygens_on_Si": 0.44, "share_of_its_oxygens_on_Hf": 0.56}, "Sm": {"effective_coordination_number": 5.58, "oxygen_bond_angstrom": 2.334, "share_of_its_oxygens_on_Si": 0.33, "share_of_its_oxygens_on_Hf": 0.75}}, "Si_O_Si_bridges": 42, "oxygens_on_one_Si": 12, "O_O_bonds": 0}, "structure_from_the_learned_potentials": {"cell_angstrom": [10.5, 10.5, 29.0], "elements": "Si O O O O Si Si O O O Si O Si O O Si Si O Si Si O O O O O O O Si O O Si O O O O O O O Si O Si Si O O Si O Si O O O O Si O O O O Si O O O Si O O Si O O Si O O Si Si Si O O O O Hf O O Hf Hf O O O O O Hf O O O O O Hf O O O Hf O O O O O O Hf O O Hf Hf Hf O O O O O Hf O O Hf Hf Hf O O Hf O O Hf O O O O Hf Hf O O Hf O Hf O Hf Hf O Hf Hf O O O Sm O O Dy O Sm Dy Dy O O Dy O O O O Dy O Dy", "tags": "11111010010010001101010101001101001111001001101010010010000111100101101111211121121112111212112221221111212212122111111222222121212211222212222211111111111111111111", "positions_angstrom": [[1.456, 3.408, 15.964], [8.852, 8.009, 10.519], [2.95, 8.979, 10.673], [0.486, 9.08, 11.745], [10.356, 3.299, 16.255], [1.683, 9.349, 5.748], [9.212, 6.772, 9.481], [3.358, 4.165, 8.344], [4.925, 0.256, 5.506], [3.035, 5.654, 12.244], [9.61, 0.079, 5.933], [5.833, 0.377, 7.973], [6.699, 4.395, 12.397], [0.012, 7.313, 8.625], [5.95, 8.423, 5.177], [5.747, 9.278, 8.243], [8.21, 0.253, 13.228], [2.46, 3.278, 11.999], [7.364, 8.308, 6.021], [5.081, 0.281, 13.437], [2.105, 6.207, 7.592], [0.383, 4.741, 12.463], [8.967, 1.576, 5.755], [2.117, 2.093, 15.292], [4.511, 8.769, 7.297], [5.497, 8.923, 9.769], [7.072, 8.589, 7.604], [4.584, 9.181, 5.703], [0.468, 2.462, 10.568], [5.864, 4.288, 13.835], [1.116, 0.447, 8.054], [7.146, 3.185, 11.506], [8.209, 4.13, 6.445], [3.106, 8.949, 5.025], [9.878, 7.021, 12.751], [6.654, 0.116, 13.805], [4.514, 1.738, 13.63], [4.905, 10.295, 11.898], [8.014, 2.541, 6.677], [8.266, 6.064, 8.345], [9.532, 8.413, 11.982], [0.682, 6.831, 7.22], [0.907, 7.991, 6.142], [2.041, 0.676, 11.818], [4.527, 9.009, 11.052], [1.533, 2.036, 8.039], [1.956, 2.069, 10.963], [8.243, 2.182, 8.249], [1.594, 5.115, 10.088], [2.145, 10.183, 7.06], [6.48, 2.259, 6.269], [1.635, 9.858, 10.957], [10.131, 0.107, 7.49], [10.202, 5.732, 6.564], [8.96, 1.017, 14.438], [7.892, 6.78, 5.852], [8.597, 5.654, 6.796], [3.987, 2.076, 7.079], [8.492, 9.428, 5.613], [9.369, 5.525, 10.543], [1.78, 4.74, 11.659], [3.832, 6.28, 9.78], [8.461, 0.761, 11.739], [5.31, 1.259, 6.71], [0.48, 10.253, 5.054], [3.176, 2.038, 9.835], [3.064, 2.584, 8.277], [1.092, 10.347, 9.533], [4.747, 7.65, 11.906], [2.675, 5.5, 8.912], [4.333, 6.198, 11.34], [9.511, 5.566, 12.174], [5.467, 0.133, 18.403], [5.527, 2.893, 18.362], [2.0, 9.284, 22.161], [8.831, 0.524, 18.116], [7.152, 4.068, 18.607], [7.172, 7.937, 20.067], [8.998, 9.284, 22.159], [3.741, 9.343, 18.693], [2.23, 6.695, 19.853], [3.75, 8.958, 23.974], [1.764, 8.401, 19.009], [7.13, 6.67, 15.63], [9.185, 8.226, 18.56], [1.995, 1.311, 21.959], [5.906, 5.101, 15.719], [0.269, 5.73, 19.992], [3.848, 5.338, 20.283], [5.499, 4.032, 22.159], [7.238, 2.677, 20.146], [9.0, 4.036, 22.163], [5.497, 6.744, 19.766], [5.503, 8.161, 18.206], [3.748, 1.265, 23.914], [0.248, 6.517, 23.924], [3.75, 10.397, 22.443], [8.927, 3.093, 18.347], [7.249, 6.516, 23.919], [2.0, 4.036, 22.158], [1.89, 3.583, 17.584], [7.315, 0.183, 20.295], [3.692, 0.194, 20.325], [5.449, 1.548, 19.846], [0.252, 3.706, 23.973], [8.625, 5.626, 18.205], [5.499, 7.812, 23.549], [0.248, 10.399, 22.444], [3.867, 4.139, 18.221], [7.248, 3.706, 23.975], [3.542, 2.699, 19.724], [0.248, 8.96, 23.972], [8.997, 1.312, 21.963], [5.611, 5.444, 18.118], [10.48, 4.425, 18.173], [0.385, 2.81, 19.746], [0.202, 0.228, 20.249], [9.016, 1.631, 19.851], [8.804, 6.741, 19.87], [8.998, 7.812, 23.55], [9.0, 6.563, 21.965], [3.75, 6.516, 23.921], [5.498, 2.56, 23.549], [5.496, 1.311, 21.963], [0.248, 1.266, 23.916], [1.939, 1.532, 19.831], [7.247, 8.957, 23.974], [3.445, 8.844, 16.743], [5.497, 6.559, 21.966], [7.201, 5.398, 20.31], [8.999, 2.561, 23.549], [1.998, 7.813, 23.553], [7.231, 3.737, 16.493], [3.894, 7.921, 20.169], [0.249, 5.151, 22.45], [5.5, 9.282, 22.157], [3.75, 5.15, 22.448], [7.25, 1.265, 23.92], [7.213, 9.433, 18.584], [7.25, 5.148, 22.448], [1.998, 6.563, 21.968], [1.999, 2.561, 23.545], [7.25, 10.399, 22.446], [3.749, 3.707, 23.973], [0.285, 6.019, 16.934], [4.267, 9.791, 14.47], [8.579, 2.021, 16.253], [8.661, 9.155, 13.106], [2.172, 0.442, 18.058], [8.752, 2.314, 10.327], [7.532, 9.099, 16.639], [5.535, 8.363, 15.812], [2.242, 6.796, 16.157], [3.641, 3.539, 14.068], [4.404, 6.526, 15.44], [5.632, 5.282, 11.51], [0.262, 9.685, 18.154], [2.831, 5.983, 18.076], [0.749, 8.897, 16.099], [8.122, 5.131, 12.856], [4.281, 3.92, 16.242], [9.004, 7.348, 16.412], [1.925, 4.691, 15.093], [2.401, 10.394, 15.614]]}, "structure_after_r2SCAN": {"cell_angstrom": [10.5, 10.5, 29.0], "elements": "Si O O O O Si Si O O O Si O Si O O Si Si O Si Si O O O O O O O Si O O Si O O O O O O O Si O Si Si O O Si O Si O O O O Si O O O O Si O O O Si O O Si O O Si O O Si Si Si O O O O Hf O O Hf Hf O O O O O Hf O O O O O Hf O O O Hf O O O O O O Hf O O Hf Hf Hf O O O O O Hf O O Hf Hf Hf O O Hf O O Hf O O O O Hf Hf O O Hf O Hf O Hf Hf O Hf Hf O O O Sm O O Dy O Sm Dy Dy O O Dy O O O O Dy O Dy", "tags": "11111010010010001101010101001101001111001001101010010010000111100101101111211121121112111212112221221111212212122111111222222121212211222212222211111111111111111111", "positions_angstrom": [[1.698, 3.547, 15.703], [8.841, 7.963, 10.524], [2.965, 8.891, 10.643], [0.512, 9.072, 11.693], [10.598, 3.441, 15.958], [1.683, 9.349, 5.748], [9.225, 6.755, 9.466], [3.358, 4.165, 8.344], [4.925, 0.256, 5.506], [3.215, 5.556, 12.175], [9.61, 0.079, 5.933], [5.833, 0.377, 7.973], [6.851, 4.421, 12.248], [0.012, 7.313, 8.625], [5.95, 8.423, 5.177], [5.747, 9.278, 8.243], [8.159, 0.12, 13.019], [2.516, 3.222, 11.973], [7.364, 8.308, 6.021], [5.11, 0.316, 13.171], [2.105, 6.207, 7.592], [0.499, 4.716, 12.462], [8.967, 1.576, 5.755], [2.354, 2.228, 15.042], [4.511, 8.769, 7.297], [5.528, 8.799, 9.726], [7.072, 8.589, 7.604], [4.584, 9.181, 5.703], [0.482, 2.357, 10.606], [6.015, 4.405, 13.662], [1.116, 0.447, 8.054], [7.307, 3.144, 11.46], [8.209, 4.13, 6.445], [3.106, 8.949, 5.025], [10.018, 6.997, 12.694], [6.622, -0.158, 13.638], [4.836, 1.84, 13.394], [4.936, 10.347, 11.638], [8.014, 2.541, 6.677], [8.266, 6.064, 8.345], [9.584, 8.373, 11.94], [0.682, 6.831, 7.22], [0.907, 7.991, 6.142], [2.12, 0.615, 11.8], [4.549, 8.955, 10.983], [1.533, 2.036, 8.039], [1.991, 2.017, 10.962], [8.243, 2.182, 8.249], [1.636, 5.099, 10.104], [2.145, 10.183, 7.06], [6.48, 2.259, 6.269], [1.684, 9.817, 10.923], [10.131, 0.107, 7.49], [10.202, 5.732, 6.564], [8.887, 1.128, 14.024], [7.892, 6.78, 5.852], [8.597, 5.654, 6.796], [3.987, 2.076, 7.079], [8.492, 9.428, 5.613], [9.506, 5.512, 10.488], [1.889, 4.697, 11.654], [3.868, 6.288, 9.726], [8.283, 0.422, 11.462], [5.31, 1.259, 6.71], [0.48, 10.253, 5.054], [3.192, 2.01, 9.819], [3.064, 2.584, 8.277], [1.125, 10.322, 9.516], [4.816, 7.622, 11.873], [2.675, 5.5, 8.912], [4.462, 6.171, 11.241], [9.653, 5.545, 12.106], [5.741, 0.307, 18.062], [5.801, 3.06, 18.076], [2.286, 9.449, 21.836], [9.109, 0.688, 17.843], [7.422, 4.238, 18.321], [7.445, 8.093, 19.75], [9.284, 9.449, 21.834], [4.01, 9.5, 18.378], [2.5, 6.852, 19.534], [4.036, 9.123, 23.648], [2.021, 8.553, 18.713], [7.4, 6.847, 15.333], [9.446, 8.381, 18.249], [2.281, 1.476, 21.634], [6.141, 5.321, 15.501], [0.54, 5.88, 19.683], [4.136, 5.503, 19.962], [5.785, 4.197, 21.834], [7.51, 2.832, 19.852], [9.286, 4.201, 21.838], [5.768, 6.918, 19.447], [5.772, 8.337, 17.895], [4.035, 1.43, 23.588], [0.534, 6.682, 23.599], [4.036, 10.562, 22.118], [9.193, 3.277, 18.073], [7.535, 6.681, 23.594], [2.286, 4.201, 21.833], [2.135, 3.716, 17.318], [7.581, 0.337, 19.978], [3.972, 0.352, 20.001], [5.725, 1.698, 19.527], [0.538, 3.871, 23.648], [8.887, 5.799, 17.893], [5.785, 7.976, 23.224], [0.534, 10.564, 22.119], [4.121, 4.284, 17.938], [7.534, 3.871, 23.65], [3.818, 2.85, 19.435], [0.534, 9.124, 23.647], [9.283, 1.477, 21.638], [5.868, 5.615, 17.798], [10.729, 4.612, 17.867], [0.652, 2.966, 19.462], [0.49, 0.384, 19.947], [9.298, 1.814, 19.551], [9.076, 6.902, 19.543], [9.284, 7.977, 23.225], [9.286, 6.728, 21.64], [4.036, 6.681, 23.596], [5.784, 2.725, 23.224], [5.782, 1.476, 21.638], [0.534, 1.431, 23.591], [2.208, 1.698, 19.51], [7.533, 9.122, 23.649], [3.653, 8.994, 16.46], [5.783, 6.724, 21.641], [7.475, 5.566, 19.997], [9.285, 2.726, 23.224], [2.284, 7.978, 23.228], [7.483, 3.945, 16.227], [4.16, 8.078, 19.847], [0.535, 5.316, 22.125], [5.786, 9.447, 21.832], [4.036, 5.314, 22.123], [7.536, 1.43, 23.595], [7.483, 9.588, 18.281], [7.536, 5.313, 22.122], [2.284, 6.728, 21.643], [2.285, 2.726, 23.22], [7.536, 10.564, 22.121], [4.035, 3.872, 23.648], [0.547, 6.19, 16.638], [4.171, 9.879, 14.109], [8.745, 2.142, 15.933], [8.766, 9.077, 13.134], [2.414, 0.601, 17.746], [8.787, 2.126, 10.285], [7.846, 9.314, 16.337], [5.81, 8.611, 15.416], [2.505, 6.947, 15.858], [3.901, 3.63, 13.884], [4.642, 6.685, 15.158], [5.797, 5.285, 11.306], [0.505, 9.836, 17.898], [3.082, 6.124, 17.769], [0.891, 9.064, 15.816], [8.245, 5.152, 12.754], [4.535, 4.05, 15.994], [9.303, 7.564, 16.05], [2.189, 4.827, 14.85], [2.518, 10.525, 15.367]]}, "notes_on_the_results": {"known_limit": "Where our DFT code holds a lanthanide's 4f shell in the core, it uses pslibrary's PAW files with an added f projector. That projector was set by agreement with VASP, so a repeat in VASP isn't wholly independent. "}, "run_times": ["melt and quench of 2 cells with the learned potential PET-MAD, 64 runs (164 atoms): 2,102 to 5,793 s each on 4 vCPUs (AMD EPYC, Intel Xeon).", "r²SCAN relaxation in our DFT code, 128 runs (164 atoms): 162 to 1,256 s each on 16 vCPUs (AMD EPYC, Intel Xeon).", "HSE06 single point in our DFT code, 4 runs (164 atoms): 432 to 1,277 s each on 16 vCPUs (AMD EPYC, Intel Xeon)."]}